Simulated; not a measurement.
{"formula": "ZnBe3O4", "space_group": "I-42m", "property": "Seebeck coefficient against doping and temperature", "of": {"carriers": "holes"}, "method": {"name": "Boltzmann equation at a constant relaxation time, on r²SCAN's bands with spin–orbit coupling", "program": "The DFT code and BoltzTraP2 26.3.1", "known_error": "In our only tests with gaps over 1 eV in r²SCAN, on three oxides and TiCoSb, whose gaps reach 2.2 eV, it fell short of all 14 measured coefficients, typically by a third."}, "notes": ["BoltzTraP2 interpolated the bands from 208 k-points that symmetry leaves distinct, and misses further points near the edges by about 1 meV.", "Each mass is that of one parabolic band with as many holes and the same conductivity or Seebeck coefficient.", "The values without an axis are for grains of all orientations side by side.", "While one sign of carrier conducts, the coefficient depends on how the relaxation time changes with energy, and not on its length. The second set of values has scattering in proportion to the density of states, which in doped crystals missed measurements by more, nearly always falling short, and sometimes had the wrong sign.", "Doping only moves the Fermi level in the static crystal's bands, which is crude at 10²¹ per cm³. Phonon drag and polarons are left out, and whether the crystal can be so doped or so heated isn't calculated.", "The remaining notes are on the crystal's structure and ground state.", "The gap in r²SCAN is typically 20 to 30% too narrow, by our tests."], "caution": "Some of these results are doubtful; see the notes after them.", "structure": {"cell": {"a": 4.021, "c": 7.839}, "sites": [["Zn", "2a", 0, 0, 0], ["Be", "2b", 0, 0, 0.5], ["Be", "4d", 0, 0.5, 0.25], ["O", "8i", 0.2209, 0.2209, 0.3631]], "relaxed_in": "r²SCAN", "starting_structure": "a calculated one from the Materials Project"}, "values": {"net_doping_per_cm3": [1e+18, 1e+19, 1e+20, 1e+21], "seebeck_coefficient_microvolt_per_K": {"300 K": [676, 478, 284, 124], "600 K": [800, 602, 406, 223], "900 K": [871, 672, 475, 283]}, "seebeck_coefficient_with_scattering_by_density_of_states_microvolt_per_K": {"300 K": [609, 411, 219, 56], "600 K": [708, 510, 313, 128], "900 K": [779, 581, 383, 193]}, "seebeck_coefficient_by_axis_microvolt_per_K": {"a": {"300 K": [681, 483, 289, 130], "600 K": [808, 610, 413, 231], "900 K": [876, 678, 480, 288]}, "c": {"300 K": [663, 465, 270, 105], "600 K": [772, 574, 378, 195], "900 K": [848, 650, 452, 262]}}, "conductivity_over_relaxation_time_1e18_per_ohm_m_s": {"300 K": [0.017, 0.17, 1.7, 15], "600 K": [0.013, 0.13, 1.2, 11], "900 K": [0.0095, 0.095, 0.94, 9.0]}, "conductivity_over_relaxation_time_by_axis_1e18_per_ohm_m_s": {"a": {"300 K": [0.019, 0.19, 1.8, 17], "600 K": [0.015, 0.15, 1.5, 14], "900 K": [0.011, 0.11, 1.1, 11]}, "c": {"300 K": [0.013, 0.13, 1.3, 10], "600 K": [0.0083, 0.083, 0.82, 7.1], "900 K": [0.0055, 0.055, 0.55, 5.1]}}, "fermi_level_below_the_valence_band_top_eV": {"300 K": [-0.14, -0.08, -0.01, 0.07], "600 K": [-0.35, -0.23, -0.11, 0.03], "900 K": [-0.59, -0.41, -0.23, -0.05]}, "conductivity_mass_in_electron_masses": {"300 K": [1.7, 1.7, 1.7, 1.9], "600 K": [2.2, 2.2, 2.3, 2.5], "900 K": [3.0, 3.0, 3.0, 3.1]}, "seebeck_mass_in_electron_masses": {"300 K": [4.1, 4.1, 4.2, 4.7], "600 K": [5.4, 5.4, 5.4, 5.9], "900 K": [6.2, 6.2, 6.2, 6.4]}, "highest_power_factor_over_relaxation_time_1e10_W_per_m_K2_s": {"300 K": 23, "600 K": 57, "900 K": 72}, "doping_at_that_power_factor_per_cm3": {"300 K": 1e+21, "600 K": 1e+21, "900 K": 1e+21}, "seebeck_coefficient_at_that_power_factor_microvolt_per_K": {"300 K": 124, "600 K": 223, "900 K": 283}, "gap_of_these_bands_eV": 5.16}, "ground_state": {"method": "r²SCAN", "program": "dft", "energy_above_hull_meV_per_atom": 83, "magnetic_order": "none"}, "notes_on_the_results": {"notes": ["The bands have a gap of 5.16 eV, against a gap of 5.16 eV without spin–orbit coupling.", "Within 0.3 eV of their top, the valence bands have maxima at Γ (one valley, shared by 2 bands), at the zone-boundary point k = (0.5, 0.5, 0) (2 valleys, 0.16 eV lower) and at the zone-boundary point k = (0.5, 0.5, 0.5) (2 valleys, 0.23 eV lower). Here k is in the reciprocal axes of the conventional cell. Valleys with a barrier of under 15 meV between them count as one.", "The highest power factor is sought among the dopings of 10¹⁷ to 10²¹ per cm³ that give the coefficient the carriers' own sign, and leave the Fermi level within 0.5 eV of the gap. At 300, 600 and 900 K it is still rising at one of those limits."]}, "run_times": {"this_property": ["r²SCAN+SOC single point with band energies, 2 runs (8 atoms, 128 k-points): 9 s (bands at 66 k-points) and 9 s (bands at 141 k-points) on 16 vCPUs (AMD EPYC).", "r²SCAN+SOC single point with band energies (8 atoms, 128 k-points, bands at 29 k-points): 8 s on 4 vCPUs (AMD EPYC).", "BoltzTraP2, band interpolation and Boltzmann transport (8 atoms, 8 bands, 208 irreducible k-points): 7 s on 4 vCPUs (AMD EPYC).", "BoltzTraP2, band interpolation and search for valleys (8 atoms, 8 bands, 208 irreducible k-points): 4 s on 4 vCPUs (AMD EPYC).", "Together these used 6.1 vCPU-minutes."]}}